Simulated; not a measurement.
{"formula": "Sr2CuAg3", "space_group": "Fmmm", "property": "Bader charges", "method": {"name": "r²SCAN, with Bader's analysis of the density", "program": "our DFT code", "known_error": "In our tests on over 100 crystals, our DFT code's and VASP's mean charges of an element differed by 0.01 e in the median, and by about 0.3 e at most, in perchlorates, where our DFT code's match a calculation with all the electrons."}, "notes": ["A Bader charge is not an oxidation state: in a salt it's usually smaller, and in an alloy it also counts how the atoms share the space.", "Our own script averages the atoms' charges, and gives any maximum of the density on a bond between two like atoms of a non-metal or metalloid to those atoms.", "Electrons between the atoms, as in an electride, count as an atom's unless the density has a maximum there."], "structure": {"cell": {"a": 8.251, "b": 9.272, "c": 16.038}, "sites": [["Sr", "8f", 0.25, 0.25, 0.25], ["Sr", "8g", 0.2492, 0, 0], ["Cu", "8i", 0, 0, 0.3336], ["Ag", "8i", 0, 0, 0.1721], ["Ag", "16m", 0, 0.2419, 0.4139]], "relaxed_in": "r²SCAN", "starting_structure": "a calculated one from the Alexandria database"}, "values": {"mean_charges_e": {"Sr": 1.39, "Cu": -0.52, "Ag": -0.75}, "mean_basin_volumes_Å3": {"Sr": 20.4, "Cu": 23.8, "Ag": 29.6}}, "ground_state": {"method": "r²SCAN", "program": "our DFT code", "energy_above_hull_meV_per_atom": 39, "magnetic_order": "none"}, "run_times": {"this_property": ["Our DFT code, r²SCAN single point with Bader charges (12 atoms, 288 k-points): 21 s on 16 vCPUs (AMD EPYC)."]}}